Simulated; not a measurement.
{"formula": "Pd2AgGe4", "space_group": "R-3m", "property": "relaxed structure and formation energy", "method": {"name": "r²SCAN", "program": "dft", "known_error": "On alloys and other crystals with few anions or none in our tests, it missed measured formation enthalpies by 0.05 eV per atom and volumes by 1.5% on average. Its competing phases and elements may have used any of our builds. Put on one zero, their energies agreed within 0.13 meV per atom in nine of ten, but about one magnetic run in fifty ended in another state."}, "notes": ["A learned potential took the relaxation's first steps, and DFT finished it. No distortion of lower symmetry was looked for, except any that an order of spins or orbitals brings, so the crystal may be unstable against one.", "The hull is built from a list of measured and predicted phases of these elements, in the same method. Most of those were relaxed by a learned potential and then loosely by DFT, which in a few left the potential's cell as it was.", "In our tests the cohesive energies of 22 transition metals missed by 0.4 eV per atom on average, and a compound carries its elements' errors in proportion.", "The states at the Fermi level are averaged over about 0.1 eV.", "A label such as Ge1 counts that element's sites, in the structure's order.", "The formation energy is relative to fcc Pd (ferromagnetic in r²SCAN, unlike the real metal; the moments lower that metal by about 10 meV per Pd atom), fcc Ag and diamond Ge.", "Our list of phases has no other structure of this formula, so none was compared."], "structure": {"cell": {"a": 4.05, "c": 27.055}, "sites": [["Pd", "6c", 0, 0, 0.1014], ["Ag", "3a", 0, 0, 0], ["Ge", "6c", 0, 0, 0.197], ["Ge", "6c", 0, 0, 0.3899]], "relaxed_in": "r²SCAN", "before_relaxation": {"source": "a guess, made by putting other elements into a known structure and scaling its cell", "space_group": "R-3m", "cell": {"a": 4.18, "c": 26.229}, "sites": [["Pd", "6c", 0, 0, 0.1001], ["Ag", "3a", 0, 0, 0], ["Ge", "6c", 0, 0, 0.2012], ["Ge", "6c", 0, 0, 0.3883]]}}, "values": {"formation_energy_eV_per_atom": -0.063, "energy_above_hull_meV_per_atom": 176, "cohesive_energy_eV_per_atom": 3.86, "band_gap_eV": 0.0, "states_at_fermi_level_per_eV_per_atom": 0.39, "unenhanced_sommerfeld_coefficient_mJ_per_K2_per_mol_of_atoms": 0.91, "density_g_per_cm3": 7.92, "volume_Å3_per_atom": 18.3, "magnetic_order": "none", "dimensions_of_bonding": 3, "is_polar": false, "nearest_neighbours_Å": {"Pd–Ge": 2.52, "Pd–Ag": 2.74}, "neighbours": {"Pd": "7 Ge (3 at 2.52, 1 at 2.59 and 3 at 2.63 Å) and 1 Ag at 2.74 Å", "Ag": "2 Pd at 2.74 Å and 6 Ge at 2.79 Å", "Ge1": "4 Pd (3 at 2.52 and 1 at 2.59 Å) and 3 Ge at 2.86 Å", "Ge2": "3 Pd at 2.63 Å and 3 Ag at 2.79 Å"}, "lowest_mixture_of_other_formulas": [{"formula": "PdGe", "space_group": "Pnma", "share_of_atoms": 0.571, "formation_energy_eV_per_atom": -0.418, "structure_is_from": "the Materials Project"}, {"formula": "Ge", "share_of_atoms": 0.286}, {"formula": "Ag", "share_of_atoms": 0.143}], "energy_above_that_mixture_meV_per_atom": 176}, "notes_on_the_results": {"notes": ["No lower state came from starting with parallel or opposed spins."]}, "run_times": {"relaxation_and_ground_state": ["The learned potential PET-MAD, first guess at the structure, which DFT may not use (7 atoms): 12 s on 4 vCPUs (AMD EPYC).", "r²SCAN single point, 10 runs: from 8 s (7 atoms, 338 k-points, light settings) to 26 s (14 atoms, 169 k-points, spin-polarised, light settings) on 4 vCPUs (AMD EPYC), summing to 2.5 min.", "r²SCAN single point, 2 runs (14 atoms, 196 k-points, spin-polarised, light settings): 16 to 17 s each on 16 vCPUs (AMD EPYC).", "r²SCAN relaxation (7 atoms, 392 k-points, 8 steps): 25 s on 4 vCPUs (AMD EPYC).", "r²SCAN single point with band energies (7 atoms, 432 k-points, bands at 208 k-points): 9 s on 16 vCPUs (AMD EPYC).", "Together these used 24 vCPU-minutes."]}}